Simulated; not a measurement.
{"formula": "Sr2ZrNbO6", "space_group": "P4/mmm", "property": "altermagnetism and spin splitting", "method": {"name": "r²SCAN", "program": "dft", "known_error": "Its classing of a given order agreed with a second analysis for all 137 antiferromagnets in our tests, so it is as sure as the calculated order and structure."}, "notes": ["These values belong to the calculated collinear order, which may well not be the real one, and another order would have others.", "In the calculated order, spins are parallel out to 8.18 Å, and opposed in all of the Nb–Nb pairs at 8.20 Å and in half at 9.16 Å. The real crystal's pattern can be another.", "The remaining notes are on the crystal's structure and ground state.", "Without a U, r²SCAN can turn an insulating oxide or halide with moments into a metal.", "r²SCAN can give a metal moments that are too large, or that the real one lacks, and can choose the wrong order."], "values": {"is_altermagnet": false, "largest_spin_moment_within_a_sphere_μB": 0.27}, "structure": {"cell": {"a": 4.092, "c": 8.201}, "sites": [["Sr", "2g", 0, 0, 0.2533], ["Zr", "1c", 0.5, 0.5, 0], ["Nb", "1d", 0.5, 0.5, 0.5], ["O", "2e", 0, 0.5, 0.5], ["O", "2f", 0, 0.5, 0], ["O", "2h", 0.5, 0.5, 0.2546]], "relaxed_in": "r²SCAN", "starting_structure": "a calculated one from the Alexandria database"}, "ground_state": {"method": "r²SCAN", "program": "dft", "energy_above_hull_meV_per_atom": 47, "magnetic_order": "antiferromagnetic"}, "notes_on_the_results": {"notes": ["It isn't an altermagnet, since a translation takes one spin's atoms to the other's, which makes the two spins' bands the same at every k-point. None of the orders that were searched is one."]}}